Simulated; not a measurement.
{"formula": "BiScO3", "space_group": "Pnma", "property": "elastic stiffness", "method": {"name": "r²SCAN, from the stresses under strains of about 1% with the atoms relaxed, at 0 K", "program": "dft", "known_error": "In our tests of r²SCAN on semiconductors and insulators without moments, the bulk modulus was typically 6% from the measured one (167 crystals), and the shear modulus 4%, mostly too high (57)."}, "notes": ["The constants are the independent ones, in Voigt's notation, with x along a and y in the plane of a and b.", "The first three moduli are a polycrystal's, as Hill's means of Reuss's and Voigt's bounds, and they give the sound speeds and the Debye temperature. The hydrostatic bulk modulus is a single crystal's, in the limit of zero pressure. The minimum conductivity is Cahill's estimate of what vibrations alone would carry in the same solid fully disordered, at high temperature, and isn't the crystal's.", "An elastically stable crystal can still have unstable vibrations.", "The values leave out spin–orbit coupling.", "The remaining notes are on the crystal's structure and ground state.", "A crystal with this formula and space group has been made, but this one began from another, predicted structure, and needn't have the same arrangement of atoms.", "A real form can lie above another if it is made at high pressure or temperature. DFT can also misrank two forms, as r²SCAN puts rutile above anatase, and hcp Co above bcc.", "With spin–orbit coupling a gap in r²SCAN is usually too narrow, so it needn't be nearer the real one than the gap without."], "values": {"bulk_modulus_GPa": 160, "shear_modulus_GPa": 76.2, "young_modulus_GPa": 197, "poisson_ratio": 0.29, "elastically_stable": true, "elastic_constants_GPa": {"C11": 259, "C12": 109, "C13": 115, "C22": 251, "C23": 113, "C33": 257, "C44": 84.5, "C55": 68.5, "C66": 87.0}, "density_g_per_cm3": 7.67, "hydrostatic_bulk_modulus_GPa": 160, "bulk_modulus_bounds_GPa": [160, 160], "shear_modulus_bounds_GPa": [75.8, 76.6], "universal_anisotropy_index": 0.05, "bulk_over_shear_modulus": 2.1, "young_moduli_along_x_y_z_GPa": [190, 185, 185], "linear_compressibilities_along_x_y_z_per_TPa": [2.04, 2.18, 2.02], "longitudinal_sound_speed_km_per_s": 5.84, "transverse_sound_speed_km_per_s": 3.15, "mean_sound_speed_km_per_s": 3.52, "debye_temperature_K": 445, "minimum_lattice_thermal_conductivity_W_per_m_K": 1.2}, "structure": {"cell": {"a": 5.866, "b": 8.035, "c": 5.549}, "sites": [["Bi", "4c", 0.0402, 0.25, 0.4898], ["Sc", "4a", 0, 0, 0], ["O", "4c", 0.4644, 0.25, 0.6166], ["O", "8d", 0.1907, 0.555, 0.6822]], "relaxed_in": "r²SCAN", "starting_structure": "a calculated one from the Alexandria database"}, "ground_state": {"method": "r²SCAN", "program": "dft", "energy_above_hull_meV_per_atom": 36, "magnetic_order": "none"}, "notes_on_the_results": {"notes": ["The remaining notes are on the crystal's structure and ground state.", "Another structure of this formula, one from the Materials Project in space group C2/c, lies 11 meV per atom below the crystal.", "Without spin–orbit coupling, a wide gap in r²SCAN of an oxide of Bi is typically within about 10% of the measured edge of absorption."]}, "run_times": {"this_property": ["r²SCAN relaxation in a fixed cell for the elastic constants, 7 runs (20 atoms, 72 k-points): from 10 s (1 step) to 24 s (5 steps) on 16 vCPUs (Intel Xeon), summing to 2.1 min."]}}